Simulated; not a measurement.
{"formula": "Y3Zn3Al8", "space_group": "Immm", "property": "orbital make-up of the electronic states", "method": {"name": "r²SCAN, with Löwdin's projections of the states", "program": "our DFT code", "known_error": "In our tests on 61 crystals, our DFT code and VASP agreed within 0.05 eV on a centre and 1 point on a share nine times in ten, but another choice of orbitals often changes a share by 10 to 60% of itself, and typically moves a centre by 0.1 eV, or by 0.3 for an early metal's d and 0.7 for a metal's p."}, "notes": ["Our DFT code projects the states on free atoms' orbitals, made orthogonal by Löwdin's method, and our own script averages over energy, so counts and shares are approximate.", "A shell's centre is the mean energy of the middle 80% of its filled states, over all its element's atoms, and its marks are the means around their 10% and 90% points. Its count includes its share of the bonds, so a formally empty shell has one too.", "In our tests against measurement (in arXiv:1505.05245 and arXiv:2007.11150), r²SCAN put the d states of Zn and Cd 1.6 to 3.2 eV too high.", "Energies are from the Fermi level, and states are counted down to −17 eV. A shell may have gaps between its marks, so its centre is a mean and needn't be a level. Weight in a distant band can pull a mark far out, and the centre too.", "Densities of states are of both spins, and are converged to about 5%, except beside narrow peaks and in dips. Those at the Fermi level are averaged over about 0.1 eV, so beside a steep edge they take in its tail.", "The rest of the states lies in shells that aren't named, such as most elements' outer s, or in no orbital, as between the atoms. Most metals' empty p shells aren't projected on, so their neighbours' counts and shares take in part of that weight.", "The d shell of Y is wide enough to take in part of the neighbours' states, so its weight in the filled states and at the Fermi level can be too high."], "structure": {"cell": {"a": 4.282, "b": 9.944, "c": 12.321}, "sites": [["Y", "2a", 0, 0, 0], ["Y", "4i", 0, 0, 0.3139], ["Zn", "2d", 0.5, 0, 0.5], ["Zn", "4h", 0, 0.209, 0.5], ["Al", "8l", 0, 0.2804, 0.1305], ["Al", "8l", 0, 0.3697, 0.3385]], "relaxed_in": "r²SCAN", "starting_structure": "a calculated one from the Alexandria database"}, "values": {"filled_shells": {"Y 4d": {"electrons_per_atom": 2.5, "centre_eV": -2.21, "lower_mark_eV": -6.2, "upper_mark_eV": -0.4}, "Zn 3d": {"electrons_per_atom": 9.9, "centre_eV": -7.91, "lower_mark_eV": -8.2, "upper_mark_eV": -7.5}, "Al 3p": {"electrons_per_atom": 2.4, "centre_eV": -3.49, "lower_mark_eV": -7.5, "upper_mark_eV": -1.1}}, "states_at_the_fermi_level_per_eV_per_atom": 0.31, "mean_states_per_eV_per_atom_in_ranges_from_the_fermi_level": {"−1.5 to 0 eV": 0.36, "−0.3 to 0 eV": 0.32, "0 to 0.3 eV": 0.29, "0 to 1.5 eV": 0.39}, "shares_at_the_fermi_level_percent": {"Y 4d": 44, "Al 3p": 33, "Zn 3d": 1, "the rest": 22}, "states_at_the_fermi_level_per_eV_per_atom_of_its_element": {"Y 4d": 0.62, "Zn 3d": 0.014, "Al 3p": 0.18}}, "ground_state": {"method": "r²SCAN", "program": "our DFT code", "energy_above_hull_meV_per_atom": 55, "magnetic_order": "none"}, "notes_on_the_results": {"notes": ["Within 1.5 eV of the Fermi level the density of states, per eV and atom and averaged over about 0.1 eV, is highest (0.57) at +1.20 eV. Within 1.5 eV of the Fermi level it is lowest (0.25) at +0.30 eV."]}, "run_times": {"this_property": ["Our DFT code, r²SCAN single point with density of states (14 atoms, 9×9×9 k-mesh, 17×17×17 k-mesh for the density of states): 73 s on 16 vCPUs (AMD EPYC)."]}}